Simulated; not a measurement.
{"material": "amorphous SiO₂/largely crystalline HfO₂ with an oxide layer of 50% In and 50% Na", "family": "dipole layers between amorphous silica and largely crystalline hafnia", "design": {"dopant": "Na", "codopant": "In", "share": 50}, "added_cations_1e14_per_cm2": {"In": 3.63, "Na": 3.63}, "method": "Learned potentials made this structure. NEP89 quenched the two films, and PET-MAD relaxed them, and then, with every mass set to 25 u, melted the middle of the stack at 5000 K, held it at 3200 K for 4.5 ps, cooled it to 1400 K in 9 ps and then to 100 K, and relaxed it. r²SCAN at 500 eV (PAW, Γ point, dipole correction) then relaxed it for up to 12 steps, towards 0.12 eV/Å. Atoms tagged 0 stayed where the potentials put them, and those tagged 2 moved as one body. The undoped stacks' and crystalline oxides' values were calculated beforehand in the DFT code, with the same PAW files. A threshold shift is the vacuum step of a blank, which is the same stack with a layer of HfO₂, less this stack's.", "check_against_measurements": "This method missed its check: for six elements, differences between mean shifts were 0.32 V off, where 0.25 was allowed and predicting no change gives 0.44. That supports a large change's direction, and not its size. The other quantities are unchecked. No measured shift was compared for In. No measured shift was compared for Na.", "limits": "There is no silicon channel, gate metal or fixed charge, and the layer was put at the interface by hand. The potentials have no explicit long-range electrostatics. PET-MAD's energies favour large dipoles more than r²SCAN's do, so it probably exaggerates differences between layers. The slab's free faces can set its gap. The melt's height is fixed by an assumed volume for each oxide, which the added thickness mostly repeats.", "note": "This is one small glass. Its step scatters from glass to glass by 0.6 to 1.2 V, depending on the layer, so only the mean of many is a prediction. A state's shares are as the DFT code divides it among the atoms, and another division would give other shares.", "zero_of_the_shifts": "The blank only adds HfO₂ to HfO₂, which should shift nothing, yet its vacuum step lies 0.26 ± 0.05 V from that of the stack with no layer, for an unknown cause. So the zero of these shifts is unsure by about that much, and those from the blank were mostly more negative than the measured ones.", "threshold_shift_of_all_cells_V": {"mean": -0.918, "standard_error": 0.085, "cells": 128, "mean_from_the_stack_with_no_layer": -0.653}, "r2SCAN": {"vacuum_step_hafnia_less_silica_eV": -0.563, "slab_gap_eV": 2.986, "highest_filled_state_shares": {"Si": 0.0, "O": 0.96, "Hf": 0.03, "Na": 0.0, "In": 0.0}, "lowest_empty_state_shares": {"Si": 0.03, "O": 0.53, "Hf": 0.03, "Na": 0.01, "In": 0.4}, "threshold_shift_V": -0.841, "largest_force_left_eV_per_angstrom": 0.216, "dopants": {"In": {"effective_coordination_number": 3.96, "oxygen_bond_angstrom": 2.074, "share_of_its_oxygens_on_Si": 0.59, "share_of_its_oxygens_on_Hf": 0.53}, "Na": {"effective_coordination_number": 4.5, "oxygen_bond_angstrom": 2.369, "share_of_its_oxygens_on_Si": 0.47, "share_of_its_oxygens_on_Hf": 0.58}}, "Si_O_Si_bridges": 42, "oxygens_on_one_Si": 12, "O_O_bonds": 0}, "structure_from_the_learned_potentials": {"cell_angstrom": [10.5, 10.5, 28.0], "elements": "Si O Si O O Si Si O Si O O O O Si O Si O O O O Si O Si O O Si Si Si O O O O Si O O Si O O O Si O O O Si O Si O O O O O O O Si Si O O O O O O O Si Si Si O Si O O Si O O O Hf O O O Hf Hf O Hf O O O O O O O O O O Hf O O O Hf O O O Hf O O O O O Hf O O O Hf O Hf O Hf Hf O Hf O O O O O Hf Hf O Hf Hf O O O Hf O Hf Hf O O Hf O O O Hf O Hf Hf Na O O In O Na O Na In O Na O In O O In", "tags": "0000110001101111111110100001111010101101010011010100110011100000000011001221112122121221222111111121221122212212212212111222111122122112212221111111111111111111", "positions_angstrom": [[4.75, 7.036, 8.367], [2.42, 5.132, 5.621], [0.911, 1.338, 5.886], [9.968, 1.146, 5.117], [8.626, 0.427, 11.699], [7.217, 5.594, 9.008], [4.015, 5.354, 5.999], [6.361, 6.863, 8.577], [9.177, 10.267, 5.55], [10.084, 7.795, 9.353], [6.525, 9.57, 12.078], [8.077, 5.046, 7.72], [2.204, 3.501, 12.588], [3.825, 1.25, 10.512], [6.072, 4.716, 9.804], [8.857, 7.688, 10.371], [4.283, 6.855, 9.911], [9.21, 7.691, 11.929], [4.403, 1.003, 9.015], [1.937, 8.816, 9.417], [1.96, 4.751, 9.094], [4.184, 5.686, 7.608], [2.086, 9.305, 10.961], [8.884, 2.545, 7.832], [4.571, 6.675, 5.211], [6.017, 2.934, 5.974], [1.333, 4.062, 6.215], [7.356, 10.204, 10.834], [0.744, 10.112, 11.455], [4.615, 5.201, 12.01], [3.394, 10.279, 11.151], [9.097, 10.41, 7.19], [2.535, 2.921, 14.127], [2.568, 8.235, 5.23], [2.351, 1.964, 10.4], [8.727, 3.839, 6.858], [7.904, 8.933, 9.97], [6.861, 0.782, 9.659], [7.56, 3.459, 5.769], [7.154, 4.951, 14.471], [10.188, 4.301, 6.221], [4.856, 2.003, 11.448], [1.618, 2.688, 5.38], [0.97, 7.788, 8.583], [1.611, 6.293, 8.737], [10.123, 0.722, 11.138], [4.386, 8.223, 7.307], [0.064, 2.185, 11.698], [6.209, 0.022, 7.226], [9.885, 0.729, 9.566], [0.701, 8.116, 7.048], [10.209, 9.089, 5.03], [0.95, 4.209, 10.292], [1.438, 2.974, 11.256], [6.171, 10.5, 5.596], [0.667, 1.459, 7.486], [8.258, 6.159, 10.12], [3.395, 4.454, 9.782], [2.382, 8.176, 12.092], [5.818, 1.536, 5.134], [7.659, 10.104, 5.02], [1.819, 3.884, 7.736], [4.148, 8.184, 5.684], [5.887, 1.155, 8.335], [1.2, 8.951, 5.744], [4.926, 4.071, 5.581], [9.696, 1.158, 8.076], [5.078, 9.391, 5.094], [7.286, 3.871, 13.185], [4.624, 5.299, 10.422], [1.77, 10.483, 5.756], [5.759, 2.565, 7.544], [3.837, 5.923, 17.12], [4.3, 2.522, 22.556], [0.299, 9.525, 20.968], [6.724, 7.709, 19.388], [6.881, 4.446, 19.386], [2.761, 7.73, 16.824], [6.966, 7.772, 21.453], [1.565, 0.71, 19.32], [4.302, 6.02, 22.555], [3.156, 0.772, 22.978], [6.833, 0.747, 19.427], [5.598, 7.77, 22.925], [1.544, 9.533, 17.032], [0.302, 6.024, 20.967], [5.55, 9.524, 20.969], [2.515, 4.278, 15.018], [0.347, 4.272, 22.922], [8.076, 2.522, 21.164], [8.078, 6.022, 21.162], [8.146, 0.107, 16.242], [1.668, 7.752, 19.302], [1.558, 1.672, 14.317], [6.59, 6.084, 17.454], [5.092, 6.145, 18.696], [3.086, 2.248, 16.724], [9.397, 10.245, 17.892], [8.406, 4.272, 22.975], [0.674, 5.999, 18.722], [5.547, 2.523, 20.969], [3.158, 7.773, 22.977], [7.491, 6.405, 13.87], [3.089, 7.599, 14.926], [0.296, 2.521, 20.965], [9.551, 2.521, 22.552], [3.155, 4.272, 22.98], [9.552, 1.53, 15.665], [5.597, 4.271, 22.925], [9.554, 9.521, 22.556], [1.711, 4.296, 19.318], [9.551, 6.021, 22.552], [0.35, 0.773, 22.924], [9.304, 3.286, 16.784], [1.714, 4.272, 21.452], [2.828, 9.523, 21.165], [6.071, 2.59, 18.72], [5.55, 6.021, 20.968], [1.248, 6.511, 16.949], [5.673, 2.793, 16.749], [9.629, 7.49, 18.759], [8.408, 0.774, 22.98], [4.302, 9.522, 22.554], [6.964, 0.772, 21.454], [3.738, 10.325, 15.109], [0.403, 9.366, 18.761], [4.183, 4.117, 16.251], [4.474, 0.937, 18.435], [2.825, 2.523, 21.167], [2.829, 6.021, 21.165], [8.057, 6.192, 18.752], [5.598, 0.774, 22.927], [1.714, 0.771, 21.45], [5.499, 9.723, 18.836], [8.318, 4.416, 15.487], [8.076, 9.522, 21.171], [1.716, 7.772, 21.451], [7.973, 2.403, 17.815], [8.407, 7.769, 22.979], [0.349, 7.773, 22.923], [6.964, 4.272, 21.451], [4.32, 3.889, 18.58], [2.464, 2.489, 18.625], [5.046, 0.989, 16.015], [8.823, 5.331, 12.181], [8.564, 9.274, 14.945], [5.584, 4.804, 14.92], [1.15, 0.966, 16.181], [0.645, 2.545, 17.56], [9.462, 1.647, 19.339], [6.258, 10.023, 17.012], [8.365, 1.876, 13.612], [3.259, 9.151, 13.629], [4.15, 2.516, 14.314], [2.778, 5.963, 13.35], [4.298, 8.097, 18.322], [5.32, 3.422, 12.827], [9.52, 4.877, 18.172], [6.744, 1.036, 15.031], [7.809, 8.361, 13.329]]}, "structure_after_r2SCAN": {"cell_angstrom": [10.5, 10.5, 28.0], "elements": "Si O Si O O Si Si O Si O O O O Si O Si O O O O Si O Si O O Si Si Si O O O O Si O O Si O O O Si O O O Si O Si O O O O O O O Si Si O O O O O O O Si Si Si O Si O O Si O O O Hf O O O Hf Hf O Hf O O O O O O O O O O Hf O O O Hf O O O Hf O O O O O Hf O O O Hf O Hf O Hf Hf O Hf O O O O O Hf Hf O Hf Hf O O O Hf O Hf Hf O O Hf O O O Hf O Hf Hf Na O O In O Na O Na In O Na O In O O In", "tags": "0000110001101111111110100001111010101101010011010100110011100000000011001221112122121221222111111121221122212212212212111222111122122112212221111111111111111111", "positions_angstrom": [[4.75, 7.036, 8.367], [2.42, 5.132, 5.621], [0.911, 1.338, 5.886], [9.968, 1.146, 5.117], [8.582, 0.407, 11.689], [7.214, 5.595, 9.013], [4.015, 5.354, 5.999], [6.361, 6.863, 8.577], [9.177, 10.267, 5.55], [10.121, 7.777, 9.433], [6.427, 9.596, 11.983], [8.077, 5.046, 7.72], [2.044, 3.577, 12.493], [3.765, 1.28, 10.449], [6.057, 4.73, 9.809], [8.838, 7.7, 10.394], [4.275, 6.865, 9.902], [9.07, 7.733, 11.977], [4.386, 0.989, 8.974], [1.928, 8.869, 9.345], [1.945, 4.772, 9.074], [4.184, 5.686, 7.608], [2.054, 9.339, 10.895], [8.884, 2.545, 7.832], [4.571, 6.675, 5.211], [6.017, 2.934, 5.974], [1.333, 4.062, 6.215], [7.325, 10.202, 10.792], [0.712, 10.124, 11.447], [4.545, 5.217, 11.997], [3.335, 10.323, 11.094], [9.097, 10.41, 7.19], [2.25, 2.996, 14.041], [2.568, 8.235, 5.23], [2.288, 1.997, 10.334], [8.727, 3.839, 6.858], [7.906, 8.943, 9.928], [6.864, 0.809, 9.637], [7.56, 3.459, 5.769], [6.848, 5.046, 14.453], [10.188, 4.301, 6.221], [4.801, 2.051, 11.36], [1.618, 2.688, 5.38], [0.97, 7.788, 8.583], [1.632, 6.313, 8.703], [10.071, 0.713, 11.122], [4.386, 8.223, 7.307], [-0.026, 2.206, 11.599], [6.209, 0.022, 7.226], [9.852, 0.686, 9.55], [0.701, 8.116, 7.048], [10.209, 9.089, 5.03], [0.872, 4.232, 10.196], [1.336, 3.0, 11.16], [6.171, 10.5, 5.596], [0.667, 1.459, 7.486], [8.255, 6.168, 10.117], [3.367, 4.471, 9.774], [2.312, 8.177, 11.993], [5.818, 1.536, 5.134], [7.659, 10.104, 5.02], [1.819, 3.884, 7.736], [4.148, 8.184, 5.684], [5.887, 1.155, 8.335], [1.2, 8.951, 5.744], [4.926, 4.071, 5.581], [9.696, 1.158, 8.076], [5.078, 9.391, 5.094], [7.076, 3.945, 13.2], [4.6, 5.307, 10.417], [1.77, 10.483, 5.756], [5.759, 2.565, 7.544], [3.445, 6.089, 17.057], [3.847, 2.653, 22.487], [-0.153, 9.657, 20.899], [6.281, 7.782, 19.322], [6.473, 4.564, 19.318], [2.3, 7.836, 16.791], [6.513, 7.903, 21.384], [1.071, 0.821, 19.25], [3.85, 6.152, 22.486], [2.704, 0.904, 22.909], [6.376, 0.874, 19.349], [5.146, 7.902, 22.857], [1.074, 9.627, 16.966], [-0.151, 6.155, 20.899], [5.098, 9.656, 20.901], [2.29, 4.358, 14.917], [-0.106, 4.403, 22.854], [7.623, 2.653, 21.096], [7.626, 6.153, 21.094], [7.728, 0.254, 16.229], [1.235, 7.876, 19.222], [1.174, 1.839, 14.246], [6.166, 6.192, 17.366], [4.692, 6.364, 18.64], [2.698, 2.351, 16.676], [8.925, 10.358, 17.857], [7.954, 4.403, 22.907], [0.249, 6.098, 18.676], [5.095, 2.654, 20.9], [2.706, 7.904, 22.908], [7.14, 6.5, 13.828], [2.635, 7.628, 14.893], [-0.156, 2.652, 20.896], [9.099, 2.652, 22.484], [2.703, 4.404, 22.912], [9.152, 1.626, 15.622], [5.145, 4.402, 22.856], [9.102, 9.652, 22.487], [1.314, 4.418, 19.256], [9.098, 6.152, 22.484], [-0.103, 0.904, 22.856], [8.934, 3.398, 16.775], [1.262, 4.403, 21.383], [2.376, 9.654, 21.097], [5.652, 2.732, 18.675], [5.098, 6.153, 20.899], [0.826, 6.574, 16.898], [5.241, 2.814, 16.7], [9.203, 7.603, 18.681], [7.956, 0.905, 22.911], [3.849, 9.654, 22.486], [6.512, 0.903, 21.386], [3.236, 10.402, 15.131], [-0.054, 9.481, 18.705], [3.834, 4.262, 16.272], [3.873, 1.188, 18.73], [2.373, 2.654, 21.098], [2.376, 6.152, 21.097], [7.636, 6.31, 18.676], [5.146, 0.905, 22.858], [1.262, 0.903, 21.382], [4.913, 10.006, 18.799], [8.009, 4.587, 15.495], [7.624, 9.654, 21.103], [1.264, 7.903, 21.383], [7.559, 2.508, 17.74], [7.955, 7.9, 22.91], [-0.104, 7.905, 22.855], [6.511, 4.403, 21.383], [3.942, 4.062, 18.472], [2.074, 2.572, 18.587], [4.697, 1.151, 15.682], [8.587, 5.407, 12.254], [8.168, 9.343, 15.017], [5.271, 4.814, 14.869], [0.796, 1.086, 16.115], [0.257, 2.658, 17.49], [9.034, 1.75, 19.291], [5.733, 10.348, 16.959], [8.159, 1.926, 13.535], [2.849, 9.184, 13.655], [3.826, 2.46, 14.163], [2.731, 6.012, 13.275], [3.863, 8.29, 18.244], [5.137, 3.404, 12.828], [9.108, 4.964, 18.162], [6.404, 1.135, 14.783], [7.599, 8.43, 13.326]]}, "run_times": ["melt and quench of 2 cells with the learned potential PET-MAD, 64 runs (160 atoms): 1,886 to 6,805 s each on 4 vCPUs (AMD EPYC, Intel Xeon).", "r²SCAN relaxation, 128 runs (160 atoms): 115 to 591 s each on 16 vCPUs (AMD EPYC, Intel Xeon).", "HSE06 single point, 4 runs (160 atoms): 429 to 851 s each on 16 vCPUs (AMD EPYC, Intel Xeon)."]}